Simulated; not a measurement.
{"pair": "O–P", "atomic_numbers": [8, 15], "series": ["Short-range repulsion between O and another atom", "Short-range repulsion between P and another atom"], "about": "The energy of two neutral atoms as they're pushed together, over that of the separate atoms in the same method. It sets how an ion scatters and slows in plasma etching, sputtering and implantation. Each value is that of the lowest electronic state found with the nuclei at rest. A real collision can be too fast to stay in that state, and can eject electrons, and in a solid the neighbours change the last few eV.", "method": "All-electron calculations in PySCF, spin-unrestricted, with scalar relativity (spin-free X2C), Gaussian nuclei, density fitting and no spin–orbit coupling. The basis is Dyall's uncontracted all-electron triple-zeta one, to which we added even-tempered diffuse functions, and d and f functions in its gaps. It has no counterpoise correction. Of the functionals, r²SCAN is the main one, and only ωB97M-V has a term for dispersion.", "search": "At each distance r²SCAN searched the spins and the numbers of filled σ, π, δ and φ orbitals, in the like double-zeta basis, with real orbitals and the symmetry C2v. It moved one electron at a time, tried the neighbouring distances' configurations and orbitals, and tried opposite spins on the two atoms. The other methods ranked up to twelve of its configurations within 2 eV of its lowest, in that basis. Its own lowest few and each of theirs were then run in the triple-zeta basis, where each method gives its lowest. They all start from r²SCAN's orbitals, so they can miss a state that it puts higher or lacks, as where Hartree–Fock would part the two spins further, or slide into another of the same symmetry. No solution's stability was tested, so one may be a saddle point, and too high. For each free atom, up to eight within 2 eV were run in every method. A d-block atom was also run from every high-spin filling of its s and d orbitals, and of their hybrids. Under about 100 eV, Hartree–Fock then made a like search of its own for the pair, and gives the lower of its two results. MP2 and CCSD(T) weren't run on that search's states.", "correlated_methods": "CCSD(T) is unrestricted MP2 in the triple-zeta basis, plus the difference between CCSD(T) and MP2 in the double-zeta one, without its highest empty orbitals. For the pair it's the lowest over the configurations that are lowest in r²SCAN, ωB97M-V or MP2. A run with an amplitude over 0.6 has broken down, and isn't counted, for the pair or for an atom. CCSD(T) also needs the same Hartree–Fock determinant in both bases. So under 100 eV it isn't given where a jump in the difference between their MP2 correlation energies suggests otherwise, as at about 0.2% of points. MP2 and CCSD(T) correlate all 23 electrons.", "formulas": "ZBL, Kr–C and Molière aren't calculations of this pair. They're the general screened Coulomb formulas that simulators of sputtering and implantation use, with the last two on Firsov's screening length, as in SDTrimSP's manual (Mutzke et al., report IPP 2019-02).", "numerical_checks": "A sample of 89 pairs was searched again, about twice as widely. Atoms with open d shells are the hardest to search, and there is one such atom in 39 of those pairs, and two in 14. Of the sample's 1845 distances, the second search was over 0.05 eV lower at 5 (at worst by 0.08 eV, for Mg–La at 2.2 Å, or 4% of its energy of 2.11 eV), and the first at 4 (at worst by 0.12 eV, for Br–Zr at 2 Å, or 7.1% of its energy of -1.67 eV). At 24 test geometries of 12 pairs, a much finer grid, exact integrals on the same density, and dropping fewer nearly dependent functions each moved r²SCAN's repulsion by at most 0.004 eV, and at most 0.7%.", "lab_check": "This sort of pair hasn't been checked against measurements, which we have only for pairs of noble gases. Pairs of noble gases missed our check against 26 curves of 14 pairs, which were fitted to the scattering of fast beams between 1954 and 1974, and mostly come from one review (Leonas, Sov. Phys. Usp. 15, 266 (1973)). At the middles of those curves, from 0.4 to 78 eV, r²SCAN's closest approach is off by a mean 5.4% (the mark was 5%, the signed mean is +3.7% and the worst 13%), CCSD(T)'s by 5.4% and the ZBL formula's by 9.7%. In its changes between pairs, of a mean 0.61 Å, r²SCAN is off by 21% (the mark was a third), with the right sign in 219 of the 222 over 0.1 Å.", "free_atoms_in_r²SCAN": {"O": {"spin": 2, "highest_filled_level_eV": -7.9}, "P": {"spin": 3, "highest_filled_level_eV": -6.68}}, "energies_eV": [{"distance_Å": 0.1, "r²SCAN": 9043.4, "LDA": 9034.8, "PBE0": 9043.0, "ωB97M-V": 9045.5, "Hartree–Fock": 9051.9, "MP2": 9044.5, "CCSD(T)": 9045.5, "ZBL": 8679.2, "Kr–C": 9074.1, "Molière": 8658.8}, {"distance_Å": 0.125, "r²SCAN": 6354.1, "LDA": 6344.9, "PBE0": 6353.4, "ωB97M-V": 6355.5, "Hartree–Fock": 6361.9, "MP2": 6354.8, "CCSD(T)": 6355.8, "ZBL": 6057.7, "Kr–C": 6360.1, "Molière": 6081.3}, {"distance_Å": 0.15, "r²SCAN": 4702.8, "LDA": 4692.7, "PBE0": 4702.0, "ωB97M-V": 4703.9, "Hartree–Fock": 4710.9, "MP2": 4703.7, "CCSD(T)": 4705.0, "ZBL": 4437.0, "Kr–C": 4682.8, "Molière": 4484.0}, {"distance_Å": 0.2, "r²SCAN": 2832.6, "LDA": 2823.5, "PBE0": 2832.2, "ωB97M-V": 2833.8, "Hartree–Fock": 2842.1, "MP2": 2834.6, "CCSD(T)": 2835.6, "ZBL": 2612.7, "Kr–C": 2797.4, "Molière": 2687.5}, {"distance_Å": 0.25, "r²SCAN": 1816.0, "LDA": 1808.5, "PBE0": 1815.6, "ωB97M-V": 1817.0, "Hartree–Fock": 1823.7, "MP2": 1817.6, "CCSD(T)": 1818.3, "ZBL": 1667.6, "Kr–C": 1818.7, "Molière": 1759.8}, {"distance_Å": 0.3, "r²SCAN": 1205.7, "LDA": 1199.4, "PBE0": 1205.3, "ωB97M-V": 1206.3, "Hartree–Fock": 1211.5, "MP2": 1206.5, "CCSD(T)": 1207.1, "ZBL": 1122.7, "Kr–C": 1249.3, "Molière": 1224.8}, {"distance_Å": 0.35, "r²SCAN": 826.5, "LDA": 820.9, "PBE0": 826.1, "ωB97M-V": 826.9, "Hartree–Fock": 831.2, "MP2": 826.9, "CCSD(T)": 827.4, "ZBL": 786.0, "Kr–C": 892.0, "Molière": 891.2}, {"distance_Å": 0.4, "r²SCAN": 585.0, "LDA": 579.8, "PBE0": 584.5, "ωB97M-V": 585.2, "Hartree–Fock": 589.0, "MP2": 585.2, "CCSD(T)": 585.6, "ZBL": 567.2, "Kr–C": 655.5, "Molière": 670.6}, {"distance_Å": 0.45, "r²SCAN": 427.2, "LDA": 422.5, "PBE0": 426.8, "ωB97M-V": 427.4, "Hartree–Fock": 430.9, "MP2": 427.5, "CCSD(T)": 427.8, "ZBL": 419.4, "Kr–C": 492.6, "Molière": 517.7}, {"distance_Å": 0.5, "r²SCAN": 321.5, "LDA": 317.1, "PBE0": 321.1, "ωB97M-V": 321.6, "Hartree–Fock": 324.9, "MP2": 321.8, "CCSD(T)": 322.1, "ZBL": 316.5, "Kr–C": 376.9, "Molière": 407.6}, {"distance_Å": 0.6, "r²SCAN": 196.5, "LDA": 192.9, "PBE0": 196.2, "ωB97M-V": 196.6, "Hartree–Fock": 199.9, "MP2": 197.0, "CCSD(T)": 197.2, "ZBL": 189.3, "Kr–C": 230.5, "Molière": 264.0}, {"distance_Å": 0.7, "r²SCAN": 122.4, "LDA": 119.7, "PBE0": 122.3, "ωB97M-V": 122.7, "Hartree–Fock": 125.5, "MP2": 122.9, "CCSD(T)": 123.2, "ZBL": 119.1, "Kr–C": 147.5, "Molière": 177.9}, {"distance_Å": 0.8, "r²SCAN": 68.21, "LDA": 65.66, "PBE0": 67.98, "ωB97M-V": 67.95, "Hartree–Fock": 71.02, "MP2": 67.99, "CCSD(T)": 68.33, "ZBL": 77.79, "Kr–C": 97.77, "Molière": 123.2}, {"distance_Å": 0.9, "r²SCAN": 34.36, "LDA": 32.2, "PBE0": 34.24, "ωB97M-V": 34.1, "Hartree–Fock": 36.94, "MP2": 34.17, "CCSD(T)": 34.51, "ZBL": 52.34, "Kr–C": 66.7, "Molière": 86.93}, {"distance_Å": 1.0, "r²SCAN": 14.82, "LDA": 12.91, "PBE0": 14.78, "ωB97M-V": 14.58, "Hartree–Fock": 17.39, "MP2": 14.68, "CCSD(T)": 15.0, "ZBL": 36.04, "Kr–C": 46.57, "Molière": 62.21}, {"distance_Å": 1.1, "r²SCAN": 3.907, "LDA": 2.136, "PBE0": 3.912, "ωB97M-V": 3.667, "Hartree–Fock": 6.568, "MP2": 3.794, "CCSD(T)": 4.116, "ZBL": 25.3, "Kr–C": 33.14, "Molière": 45.0}, {"distance_Å": 1.2, "r²SCAN": -1.937, "LDA": -3.632, "PBE0": -1.892, "ωB97M-V": -2.167, "Hartree–Fock": 0.892, "MP2": -2.033, "CCSD(T)": -1.707, "ZBL": 18.05, "Kr–C": 23.95, "Molière": 32.84}, {"distance_Å": 1.3, "r²SCAN": -4.821, "LDA": -6.481, "PBE0": -4.739, "ωB97M-V": -5.032, "Hartree–Fock": -1.772, "MP2": -4.917, "CCSD(T)": -4.577, "ZBL": 13.06, "Kr–C": 17.54, "Molière": 24.14}], "closest_approach": {"about": "The turning point of a head-on collision with that energy in the centre-of-mass frame, by interpolating each method's energies.", "values": [{"energy_eV": 1, "distance_Å": {"r²SCAN": 1.142, "LDA": 1.115, "PBE0": 1.142, "ωB97M-V": 1.138, "Hartree–Fock": 1.197, "MP2": 1.14, "CCSD(T)": 1.145, "ZBL": 2.251, "Kr–C": 2.347, "Molière": 2.425}, "formulas'_errors_in_%_of_r²SCAN's_distance": {"ZBL": 97.2, "Kr–C": 105.6, "Molière": 112.4}, "of_the_methods_but_Hartree–Fock": {"spread_in_%_of_r²SCAN's_distance": 2.6, "against_ZBL": "all stop the atoms closer together"}}, {"energy_eV": 3, "distance_Å": {"r²SCAN": 1.112, "LDA": 1.089, "PBE0": 1.112, "ωB97M-V": 1.109, "Hartree–Fock": 1.154, "MP2": 1.11, "CCSD(T)": 1.115, "ZBL": 1.808, "Kr–C": 1.924, "Molière": 2.022}, "formulas'_errors_in_%_of_r²SCAN's_distance": {"ZBL": 62.6, "Kr–C": 73.1, "Molière": 81.8}, "of_the_methods_but_Hartree–Fock": {"spread_in_%_of_r²SCAN's_distance": 2.3, "against_ZBL": "all stop the atoms closer together"}}, {"energy_eV": 10, "distance_Å": {"r²SCAN": 1.037, "LDA": 1.022, "PBE0": 1.037, "ωB97M-V": 1.035, "Hartree–Fock": 1.061, "MP2": 1.036, "CCSD(T)": 1.039, "ZBL": 1.386, "Kr–C": 1.489, "Molière": 1.597}, "formulas'_errors_in_%_of_r²SCAN's_distance": {"ZBL": 33.6, "Kr–C": 43.6, "Molière": 54.0}, "of_the_methods_but_Hartree–Fock": {"spread_in_%_of_r²SCAN's_distance": 1.6, "against_ZBL": "all stop the atoms closer together"}}, {"energy_eV": 30, "distance_Å": {"r²SCAN": 0.918, "LDA": 0.909, "PBE0": 0.918, "ωB97M-V": 0.917, "Hartree–Fock": 0.929, "MP2": 0.917, "CCSD(T)": 0.919, "ZBL": 1.051, "Kr–C": 1.13, "Molière": 1.229}, "formulas'_errors_in_%_of_r²SCAN's_distance": {"ZBL": 14.5, "Kr–C": 23.1, "Molière": 33.9}, "of_the_methods_but_Hartree–Fock": {"spread_in_%_of_r²SCAN's_distance": 1.1, "against_ZBL": "all stop the atoms closer together"}}, {"energy_eV": 100, "distance_Å": {"r²SCAN": 0.737, "LDA": 0.732, "PBE0": 0.737, "ωB97M-V": 0.737, "Hartree–Fock": 0.742, "MP2": 0.737, "CCSD(T)": 0.738, "ZBL": 0.74, "Kr–C": 0.794, "Molière": 0.859}, "formulas'_errors_in_%_of_r²SCAN's_distance": {"ZBL": 0.5, "Kr–C": 7.8, "Molière": 16.6}, "of_the_methods_but_Hartree–Fock": {"spread_in_%_of_r²SCAN's_distance": 0.7, "against_ZBL": "all stop the atoms closer together"}}, {"energy_eV": 300, "distance_Å": {"r²SCAN": 0.513, "LDA": 0.51, "PBE0": 0.513, "ωB97M-V": 0.513, "Hartree–Fock": 0.515, "MP2": 0.513, "CCSD(T)": 0.513, "ZBL": 0.51, "Kr–C": 0.545, "Molière": 0.569}, "formulas'_errors_in_%_of_r²SCAN's_distance": {"ZBL": -0.6, "Kr–C": 6.2, "Molière": 11.0}, "of_the_methods_but_Hartree–Fock": {"spread_in_%_of_r²SCAN's_distance": 0.6, "against_ZBL": "all stop the atoms farther apart"}}, {"energy_eV": 1000, "distance_Å": {"r²SCAN": 0.3243, "LDA": 0.3235, "PBE0": 0.3242, "ωB97M-V": 0.3243, "Hartree–Fock": 0.3249, "MP2": 0.3243, "CCSD(T)": 0.3244, "ZBL": 0.3157, "Kr–C": 0.3325, "Molière": 0.3312}, "formulas'_errors_in_%_of_r²SCAN's_distance": {"ZBL": -2.6, "Kr–C": 2.5, "Molière": 2.1}, "of_the_methods_but_Hartree–Fock": {"spread_in_%_of_r²SCAN's_distance": 0.3, "against_ZBL": "all stop the atoms farther apart"}}, {"energy_eV": 3000, "distance_Å": {"r²SCAN": 0.1939, "LDA": 0.1936, "PBE0": 0.1939, "ωB97M-V": 0.194, "Hartree–Fock": 0.1943, "MP2": 0.194, "CCSD(T)": 0.194, "ZBL": 0.186, "Kr–C": 0.1926, "Molière": 0.1883}, "formulas'_errors_in_%_of_r²SCAN's_distance": {"ZBL": -4.1, "Kr–C": -0.7, "Molière": -2.9}, "of_the_methods_but_Hartree–Fock": {"spread_in_%_of_r²SCAN's_distance": 0.2, "against_ZBL": "all stop the atoms farther apart"}}]}, "momentum_transfer_cross_section": {"about": "The classical scattering integral of 1 − cos θ over the impact area, at that energy in the centre-of-mass frame, by our own quadrature. A calculated curve counts only where it's positive, so the pair's attraction is left out. The nuclear stopping is the energy that the moving atom loses to one at rest, integrated over the impact area, and so is that area times half its loss in a head-on collision. It's for the elements' mean masses, and leaves out electronic stopping.", "values": [{"energy_eV": 100, "area_Å²": {"r²SCAN": 2.01, "LDA": 1.99, "PBE0": 2.01, "ωB97M-V": 2.01, "Hartree–Fock": 2.04, "MP2": 2.01, "CCSD(T)": 2.02, "ZBL": 2.17, "Kr–C": 2.51, "Molière": 2.97}, "formulas'_errors_in_%_of_r²SCAN's_area": {"ZBL": 7.8, "Kr–C": 24.5, "Molière": 47.5}, "nuclear_stopping": {"O on P": {"energy_in_the_laboratory_eV": 152, "eV_Å²": {"r²SCAN": 137.0, "ZBL": 148.0}}, "P on O": {"energy_in_the_laboratory_eV": 294, "eV_Å²": {"r²SCAN": 266.0, "ZBL": 286.0}}}}, {"energy_eV": 300, "area_Å²": {"r²SCAN": 1.13, "LDA": 1.11, "PBE0": 1.13, "ωB97M-V": 1.13, "Hartree–Fock": 1.14, "MP2": 1.13, "CCSD(T)": 1.13, "ZBL": 1.08, "Kr–C": 1.24, "Molière": 1.41}, "formulas'_errors_in_%_of_r²SCAN's_area": {"ZBL": -4.1, "Kr–C": 10.2, "Molière": 25.2}, "nuclear_stopping": {"O on P": {"energy_in_the_laboratory_eV": 455, "eV_Å²": {"r²SCAN": 230.0, "ZBL": 221.0}}, "P on O": {"energy_in_the_laboratory_eV": 881, "eV_Å²": {"r²SCAN": 445.0, "ZBL": 427.0}}}}, {"energy_eV": 1000, "area_Å²": {"r²SCAN": 0.463, "LDA": 0.46, "PBE0": 0.463, "ωB97M-V": 0.463, "Hartree–Fock": 0.465, "MP2": 0.463, "CCSD(T)": 0.464, "ZBL": 0.444, "Kr–C": 0.5, "Molière": 0.519}, "formulas'_errors_in_%_of_r²SCAN's_area": {"ZBL": -4.2, "Kr–C": 8.0, "Molière": 12.1}, "nuclear_stopping": {"O on P": {"energy_in_the_laboratory_eV": 1517, "eV_Å²": {"r²SCAN": 315.0, "ZBL": 302.0}}, "P on O": {"energy_in_the_laboratory_eV": 2936, "eV_Å²": {"r²SCAN": 611.0, "ZBL": 585.0}}}}, {"energy_eV": 3000, "area_Å²": {"r²SCAN": 0.183, "LDA": 0.183, "PBE0": 0.183, "ωB97M-V": 0.184, "Hartree–Fock": 0.184, "MP2": 0.184, "CCSD(T)": 0.184, "ZBL": 0.17, "Kr–C": 0.185, "Molière": 0.181}, "formulas'_errors_in_%_of_r²SCAN's_area": {"ZBL": -7.5, "Kr–C": 1.1, "Molière": -1.2}, "nuclear_stopping": {"O on P": {"energy_in_the_laboratory_eV": 4550, "eV_Å²": {"r²SCAN": 375.0, "ZBL": 347.0}}, "P on O": {"energy_in_the_laboratory_eV": 8808, "eV_Å²": {"r²SCAN": 726.0, "ZBL": 672.0}}}}]}, "electronic_states": {"about": "In r²SCAN. The screening is the energy as a share of the bare nuclei's repulsion. The spin is the excess of electrons with one spin over those with the other, or 2S. Where S² is well over S(S + 1), the determinant mixes several spin states, and its spin needn't be the true ground state's. Other methods' spins are given where their lowest configuration's differs. A dipole is positive if the second atom's end is. The next configuration's energy is over the lowest's, and is given only where one that was run lies within 1 eV. It has to differ in its numbers of σ, π, δ or φ electrons, or of doubly filled orbitals.", "values": [{"distance_Å": 0.1, "screening": 0.523, "electrons": "13 σ, 10 π", "spin": 3, "S²": 3.75, "highest_filled_level_eV": -2.64, "dipole_D": 3.99, "starts_tried": 12}, {"distance_Å": 0.125, "screening": 0.46, "electrons": "13 σ, 10 π", "spin": 3, "S²": 3.75, "highest_filled_level_eV": -2.7, "dipole_D": 3.74, "spin_in_other_methods": {"LDA": 1}, "next_configuration_eV": 0.66, "starts_tried": 13}, {"distance_Å": 0.15, "screening": 0.408, "electrons": "12 σ, 11 π", "spin": 1, "S²": 0.76, "highest_filled_level_eV": -1.12, "dipole_D": -2.64, "spin_in_other_methods": {"Hartree–Fock": 3}, "next_configuration_eV": 0.35, "starts_tried": 13}, {"distance_Å": 0.2, "screening": 0.328, "electrons": "12 σ, 11 π", "spin": 1, "S²": 0.76, "highest_filled_level_eV": -3.41, "dipole_D": -3.12, "starts_tried": 8}, {"distance_Å": 0.25, "screening": 0.263, "electrons": "12 σ, 11 π", "spin": 1, "S²": 0.76, "highest_filled_level_eV": -4.81, "dipole_D": -3.56, "starts_tried": 6}, {"distance_Å": 0.3, "screening": 0.209, "electrons": "12 σ, 11 π", "spin": 1, "S²": 0.76, "highest_filled_level_eV": -4.94, "dipole_D": -3.94, "starts_tried": 6}, {"distance_Å": 0.35, "screening": 0.167, "electrons": "12 σ, 11 π", "spin": 1, "S²": 0.76, "highest_filled_level_eV": -4.73, "dipole_D": -4.09, "starts_tried": 7}, {"distance_Å": 0.4, "screening": 0.135, "electrons": "12 σ, 11 π", "spin": 1, "S²": 0.76, "highest_filled_level_eV": -4.47, "dipole_D": -4.11, "starts_tried": 8}, {"distance_Å": 0.45, "screening": 0.111, "electrons": "12 σ, 11 π", "spin": 1, "S²": 0.76, "highest_filled_level_eV": -4.22, "dipole_D": -4.08, "starts_tried": 8}, {"distance_Å": 0.5, "screening": 0.093, "electrons": "12 σ, 11 π", "spin": 1, "S²": 0.76, "highest_filled_level_eV": -4.0, "dipole_D": -4.06, "starts_tried": 9}, {"distance_Å": 0.6, "screening": 0.0682, "electrons": "12 σ, 11 π", "spin": 1, "S²": 0.76, "highest_filled_level_eV": -3.59, "dipole_D": -4.02, "starts_tried": 10}, {"distance_Å": 0.7, "screening": 0.0496, "electrons": "13 σ, 10 π", "spin": 3, "S²": 3.75, "highest_filled_level_eV": -4.36, "dipole_D": -2.58, "next_configuration_eV": 0.92, "starts_tried": 12}, {"distance_Å": 0.8, "screening": 0.0316, "electrons": "14 σ, 9 π", "spin": 1, "S²": 0.76, "highest_filled_level_eV": -3.51, "dipole_D": -0.43, "starts_tried": 7}, {"distance_Å": 0.9, "screening": 0.0179, "electrons": "14 σ, 9 π", "spin": 1, "S²": 0.76, "highest_filled_level_eV": -3.35, "dipole_D": -0.32, "starts_tried": 6}, {"distance_Å": 1.0, "screening": 0.00858, "electrons": "14 σ, 9 π", "spin": 1, "S²": 0.76, "highest_filled_level_eV": -3.44, "dipole_D": -0.03, "starts_tried": 6}, {"distance_Å": 1.1, "screening": 0.00249, "electrons": "14 σ, 9 π", "spin": 1, "S²": 0.76, "highest_filled_level_eV": -3.66, "dipole_D": 0.34, "starts_tried": 6}, {"distance_Å": 1.2, "screening": -0.00135, "electrons": "14 σ, 9 π", "spin": 1, "S²": 0.76, "highest_filled_level_eV": -3.96, "dipole_D": 0.75, "starts_tried": 6}, {"distance_Å": 1.3, "screening": -0.00363, "electrons": "14 σ, 9 π", "spin": 1, "S²": 0.76, "highest_filled_level_eV": -4.3, "dipole_D": 1.17, "starts_tried": 6}]}, "convergence_with_the_basis": [{"distance_Å": 0.2, "r²SCAN_eV": {"double_zeta": 2846.8, "triple_zeta": 2832.6, "quadruple_zeta": 2832.0}, "triple_over_quadruple_in_%": 0.0}, {"distance_Å": 0.5, "r²SCAN_eV": {"double_zeta": 325.3, "triple_zeta": 321.5, "quadruple_zeta": 321.3}, "triple_over_quadruple_in_%": 0.1}, {"distance_Å": 0.9, "r²SCAN_eV": {"double_zeta": 34.77, "triple_zeta": 34.36, "quadruple_zeta": 34.32}, "triple_over_quadruple_in_%": 0.1}, {"distance_Å": 1.1, "r²SCAN_eV": {"double_zeta": 4.181, "triple_zeta": 3.907, "quadruple_zeta": 3.887}, "triple_over_quadruple_in_%": 0.5}], "against_VASP": {"about": "How close VASP's PAW files can come. These are other runs than those above: r²SCAN without spin and with Fermi smearing of 0.3 eV, for the pair and its atoms, so that both codes treat spin and occupations alike. The values are free energies. VASP had its PBE-made files, a cubic box of 11 Å and the stated cutoff. Its error is against PySCF with all electrons, and includes those of its frozen cores, its overlapping spheres, its cutoff and its box, and that of PySCF's basis. The box's reached 3.5% in tests with Cs, at 3 eV. VASP's error is given as a percentage only where the all-electron repulsion is over 3 eV. A null is a run that didn't converge or finish, as VASP's may not where its spheres overlap far.", "values": [{"distance_Å": 0.6, "all_electrons_eV": 193.4, "VASP_eV": {"O and P at 400 eV": 172.5, "O_h_GW and P_h at 900 eV": 174.4}, "error_in_%": {"O and P at 400 eV": -10.8, "O_h_GW and P_h at 900 eV": -9.8}}, {"distance_Å": 0.7, "all_electrons_eV": 120.0, "VASP_eV": {"O and P at 400 eV": 99.38, "O_h_GW and P_h at 900 eV": 108.3}, "error_in_%": {"O and P at 400 eV": -17.2, "O_h_GW and P_h at 900 eV": -9.7}}, {"distance_Å": 0.8, "all_electrons_eV": 65.13, "VASP_eV": {"O and P at 400 eV": 52.8, "O_h_GW and P_h at 900 eV": 60.3}, "error_in_%": {"O and P at 400 eV": -18.9, "O_h_GW and P_h at 900 eV": -7.4}}, {"distance_Å": 0.9, "all_electrons_eV": 31.27, "VASP_eV": {"O and P at 400 eV": 24.72, "O_h_GW and P_h at 900 eV": 29.6}, "error_in_%": {"O and P at 400 eV": -20.9, "O_h_GW and P_h at 900 eV": -5.3}}, {"distance_Å": 1.0, "all_electrons_eV": 11.73, "VASP_eV": {"O and P at 400 eV": 8.503, "O_h_GW and P_h at 900 eV": 11.18}, "error_in_%": {"O and P at 400 eV": -27.5, "O_h_GW and P_h at 900 eV": -4.7}}, {"distance_Å": 1.1, "all_electrons_eV": 0.8, "VASP_eV": {"O and P at 400 eV": -0.607, "O_h_GW and P_h at 900 eV": 0.605}}, {"distance_Å": 1.2, "all_electrons_eV": -5.058, "VASP_eV": {"O and P at 400 eV": -5.578, "O_h_GW and P_h at 900 eV": -5.14}}, {"distance_Å": 1.3, "all_electrons_eV": -7.956, "VASP_eV": {"O and P at 400 eV": -8.113, "O_h_GW and P_h at 900 eV": -7.996}}, {"distance_Å": 1.4, "all_electrons_eV": -9.141, "VASP_eV": {"O and P at 400 eV": -9.177, "O_h_GW and P_h at 900 eV": -9.162}}, {"distance_Å": 1.5, "all_electrons_eV": -9.347, "VASP_eV": {"O and P at 400 eV": -9.351, "O_h_GW and P_h at 900 eV": -9.361}}, {"distance_Å": 1.6, "all_electrons_eV": -9.011, "VASP_eV": {"O and P at 400 eV": -9.005, "O_h_GW and P_h at 900 eV": -9.019}}, {"distance_Å": 1.8, "all_electrons_eV": -7.633, "VASP_eV": {"O and P at 400 eV": -7.619, "O_h_GW and P_h at 900 eV": -7.633}}]}, "run_times": ["a free atom's levels in PySCF, in r²SCAN and then Hartree–Fock, to choose its frozen core, 2 runs (1 atoms): 2 to 3 s each on 16 vCPUs (AMD EPYC).", "all-electron runs of a free atom in PySCF: a search of its configurations in r²SCAN, and then LDA, PBE0, ωB97M-V, Hartree–Fock, MP2 and CCSD(T), 2 runs (1 atoms): 5 to 8 s each on 16 vCPUs (AMD EPYC).", "all-electron runs of the pair at each distance in PySCF: a search of its configurations in r²SCAN, and then LDA, PBE0, ωB97M-V, Hartree–Fock, MP2 and CCSD(T) (2 atoms): 1,002 s on 16 vCPUs (AMD EPYC).", "a search of the pair's configurations, in all-electron Hartree–Fock in PySCF (2 atoms): 15 s on 16 vCPUs (Intel Xeon).", "all-electron r²SCAN single points without spin in PySCF, of the pair and its atoms (2 atoms): 32 s on 16 vCPUs (AMD EPYC)."]}